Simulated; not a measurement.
{"step": "SiH3F* → SiH3* + F*", "face": "Mo₃Si(110)", "about": "Part of a network of reactions for the thermal atomic layer deposition of Mo3Si on itself. The slab was cut from the crystal at rev-vdW-DF2's lattice (a = 4.891 Å), and is 6.7 Å thick, with its lowest 44% of atoms held and Si outermost. In rev-vdW-DF2 it had the lowest surface energy of 15 endings of 5 low-index faces that aren't polar, each in its smallest cell, at chemical potentials midway between those of the film's equilibria with its two neighbouring solids. In rev-vdW-DF2's tests of this slab with Cl, CO and an adatom, a finer k-mesh than the energies' moved an energy of adsorption by up to 0.008 eV (0.5%), a wider cell (where the site was the same) by 0.005 eV (0.3%), and more held layers by 0.05 eV (3.1%), where the percentages are of those energies' mean size.", "method": "Plane-wave PAW DFT in our DFT code. rev-vdW-DF2 made the structures and vibrations, from starts that learned potentials proposed, and r²SCAN+rVV10, optB88-vdW and RPBE are single points on those structures. optB88-vdW is close kin to rev-vdW-DF2, so their agreement shows little, and RPBE has no dispersion, so it binds large fragments too weakly. A star marks what is adsorbed. Each fragment is alone in its cell on a clean face, where a film that grows is crowded and rough. Energies are electronic, with no zero-point energy unless they say so. The slab is Mo48Si24, with its lowest 32 atoms held, in a cell of 1.35 nm² by 22.5 Å, with a dipole correction. Its k-mesh is 2×2 shifted for structures and 3×3 shifted for energies, which are extrapolated from a Gaussian smearing of 0.2 eV. Each energy had a search for lower electronic states. rev-vdW-DF2's also tested for a magnet, and the other methods have spin only where it found one. Wavenumbers are with the slab held still, so by the reduced mass the stretch of a bond to one of its atoms is too low, by up to about half where that atom is much the lighter. Reactants and products are each at their lowest found, and apart, from runs that aren't among those timed here. For a metal complex that any cycle doses, a whole silane, H2, O2, O3 and N2O, that is only among the forms in which it lands from the gas. Free molecules and solids were relaxed in rev-vdW-DF2 too, in cells and meshes of their own, and each method has one cutoff for them and the slab. Atoms count as bonded within 1.22 times the sum of their covalent radii plus 0.1 Å, and hollows of different stacking aren't told apart.", "search": "The learned potential PET-MAD began 18 scans and 40 guesses with the bonds half made, and refined the lowest, which it also tried at 24 other places. Another learned potential climbed from 32 copies of the lowest tops. DFT tried 1 of the lowest paths, and a lower one may exist. Moves between sites and conformers are taken to be faster than the step. One calculator jumped between all these structures, which is the likely cause of any warning on its trajectory's energy.", "known_errors": ["Against 15 barriers of small molecules on Ru, Rh, Ir and NiAl, derived from measurements (three are those of functionals that match molecular beams, one of them RPBE), the mean absolute error was 0.41 eV (46% of the mean size) in rev-vdW-DF2, 0.50 (55%) in r²SCAN+rVV10, 0.35 (39%) in optB88-vdW and 0.16 (18%) in RPBE. On average rev-vdW-DF2 put the 7 from the gas 0.56 eV (77%) too low, the 5 splittings on the surface 0.29 eV (31%) too low and the 3 recombinations 0.28 eV (22%) too high. In rev-vdW-DF2, 29 differences between them of over 0.2 eV (0.87 on average) were 58% off, and 86% had the right sign. So rev-vdW-DF2 missed our pass mark (0.2 eV and 25%, with differences under 50% off and 85% right in sign). RPBE met it. Trends between faces are barely tested. No measured case had a halogen, a precursor or a large ligand, or was on Mo or a silicide.", "A random 162 steps were searched again on PET-MAD alone, about three times as hard and from another seed. In rev-vdW-DF2 its top was over 0.1 eV lower (about 14% of a typical barrier) in 24, and that much higher in 11. Only 10 of the lower ones were converged saddles that lead to the products, and those were at most 0.5 eV lower.", "As a test of the program alone, VASP made r²SCAN+rVV10 single points on the same structures for 1099 steps of smaller fragments without spin. Its barriers differed from our DFT code's by a mean 0.004 eV (0.6% of their mean size), and by at most 0.03."], "outcome": "The top is a saddle that was converged on DFT's forces, with a negative curvature along its mode. DFT relaxations from its two sides gave the structures before and after it. Those could stop at 0.05 eV/Å, so either may be a shelf and no true minimum.", "top_above_the_reactants_eV": {"rev-vdW-DF2": 0.51, "r²SCAN+rVV10": 0.55, "optB88-vdW": 0.55, "RPBE": 0.58, "range": "0.07 eV, 13% of their mean size (0.04 eV without RPBE)"}, "top_above_the_free_molecule_eV": {"rev-vdW-DF2": -1.05, "r²SCAN+rVV10": -1.17, "optB88-vdW": -0.87, "RPBE": -0.41, "range": "0.76 eV, 87% of their mean size (0.30 eV without RPBE)", "signs": "agree"}, "reaction_energy_eV": {"rev-vdW-DF2": 0.29, "r²SCAN+rVV10": 0.32, "optB88-vdW": 0.32, "RPBE": 0.28, "range": "0.04 eV, 13% of their mean size (0.03 eV without RPBE)", "signs": "agree"}, "rates": {"about": "By transition-state theory, at kT/h over the highest in free energy of the top and the two sides, with no tunnelling, diffusion or count of equivalent paths. Where two fragments meet, a constant is per site, and is to be multiplied by both coverages. The adsorbate's atoms vibrate harmonically on a rigid slab, with imaginary modes and those under 50 cm⁻¹ raised to that, which understates the entropy of what is loosely bound.", "°C": [200, 300, 400], "forward": {"rev-vdW-DF2_zero_point_change_to_the_top_eV": -0.04, "rev-vdW-DF2_prefactor_over_the_top_at_300_°C_per_s": "3.0e+12", "log10_rate_constant_per_s": {"rev-vdW-DF2": [7.4, 8.3, 9.0], "r²SCAN+rVV10": [7.0, 8.0, 8.7], "optB88-vdW": [7.0, 8.0, 8.7], "RPBE": [6.7, 7.7, 8.5], "range": [0.7, 0.6, 0.5], "range_without_RPBE": [0.4, 0.3, 0.3]}}, "backward": {"rev-vdW-DF2_zero_point_change_to_the_top_eV": 0.01, "rev-vdW-DF2_prefactor_over_the_top_at_300_°C_per_s": "1.2e+12", "log10_rate_constant_per_s": {"rev-vdW-DF2": [9.5, 10.0, 10.3], "r²SCAN+rVV10": [9.4, 9.9, 10.2], "optB88-vdW": [9.5, 9.9, 10.2], "RPBE": [8.7, 9.3, 9.7], "range": [0.8, 0.7, 0.6], "range_without_RPBE": [0.1, 0.1, 0.1]}}, "from_the_gas": {"about": "Of an ideal gas that is trapped at every collision, and then either leaves or takes this step, on 15 sites a nm².", "collisions_per_site_and_s_at_10_Pa": [11000.0, 10000.0, 9600.0], "log10_chance_per_collision": {"rev-vdW-DF2": [0.0, 0.0, 0.0], "r²SCAN+rVV10": [0.0, 0.0, 0.0], "optB88-vdW": [0.0, 0.0, 0.0], "RPBE": [-0.4, -1.0, -1.4], "range": [0.4, 1.0, 1.4], "range_without_RPBE": [0.0, 0.0, 0.0]}}}, "in_rev-vdW-DF2": {"apart": {"SiH3F*": "Si to 2 Mo and 2 Si; H to 1 Mo (×2)", "F*": "F to 1 Si", "SiH3*": "Si to 2 Mo and 2 Si; H to 1 Mo (×2)"}, "along_the_path": {"before": {"eV_against_the_top_on_the_structures_mesh": -0.51, "parting_F1–Si2_Å": 1.63, "bonded": "Si to 2 Mo and 2 Si; H to 1 Mo (×2)"}, "top": {"eV_against_the_top_on_the_structures_mesh": 0.0, "parting_F1–Si2_Å": 2.1, "bonded": "F to 1 Si; Si to 2 Mo and 2 Si; H to 1 Mo (×2)"}, "after": {"eV_against_the_top_on_the_structures_mesh": -0.17, "parting_F1–Si2_Å": 2.93, "bonded": "F to 1 Si; Si to 2 Mo and 2 Si; H to 1 Mo (×2)"}}, "at_the_top": {"bonds_to_the_slab_Å": {"F1–Si(s)": [1.8], "Si2–Mo(s)": [2.5, 2.52], "Si2–Si(s)": [2.51, 2.67], "H3–Mo(s)": [1.81], "H4–Mo(s)": [1.82]}, "own_bonds_Å": {"F1–Si2": 2.1, "Si2–H3": 1.72, "Si2–H4": 1.72, "Si2–H5": 1.48}, "bader_charge_e": -0.86, "bader_charges_e": {"F1": -0.89, "Si2": 1.61, "H3": -0.49, "H4": -0.5, "H5": -0.6}, "work_function_eV": {"clean": 4.7, "with_it": 4.64}, "d_band_centre_of_the_bonded_atoms_when_clean_eV": -0.28, "largest_move_of_a_slab_atom_Å": 0.13, "wavenumbers_cm-1": "168i 156 164 217 341 413 578 608 645 674 1046 1097 1548 1581 2201", "structure_Å": "F1 0.00 0.00 1.83; Si2 -1.96 -0.68 1.47; H3 -2.34 1.00 1.31; H4 -1.28 -2.25 1.36; H5 -2.28 -0.74 2.92; Si(s) 0.20 -0.01 0.04; Mo(s) -1.41 -2.17 -0.46; Mo(s) -2.24 0.87 -0.50; Si(s) -3.88 -1.34 0.01"}}, "run_times": ["a search for a fragment's poses with the learned potential PET-MAD (77 atoms): 460 s on 16 vCPUs (AMD EPYC).", "a search for a step's saddles with the learned potential PET-MAD (77 atoms): 883 s on 16 vCPUs (AMD EPYC).", "rev-vdW-DF2 search for a saddle and its ends in our DFT code, with the learned potential PET-MAD choosing the steps (77 atoms): 426 s on 16 vCPUs (AMD EPYC).", "rev-vdW-DF2 relaxation of a slab in our DFT code (72 atoms): 31 s on 16 vCPUs (AMD EPYC).", "rev-vdW-DF2 single point on a slab in our DFT code, with a search for lower electronic states, 3 runs (72 to 77 atoms): 19 to 353 s each on 16 vCPUs (AMD EPYC).", "r²SCAN+rVV10 single point on a slab in our DFT code, with a search for lower electronic states, 2 runs (72 to 77 atoms): 95 to 227 s each on 16 vCPUs (AMD EPYC).", "optB88-vdW single point on a slab in our DFT code, with a search for lower electronic states, 2 runs (72 to 77 atoms): 30 to 57 s each on 16 vCPUs (AMD EPYC).", "RPBE single point on a slab in our DFT code, with a search for lower electronic states, 2 runs (72 to 77 atoms): 39 to 54 s each on 16 vCPUs (AMD EPYC).", "searches for saddles and their ends with a learned potential, and not DFT (77 atoms): 14 s on one shared H100.", "rev-vdW-DF2 force constants of an adsorbate by finite differences in our DFT code (77 atoms): 535 s on 16 vCPUs (AMD EPYC)."]}